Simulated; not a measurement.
{"formula": "BaSr2Bi2", "space_group": "P-3m1", "property": "phonon spectrum", "method": {"name": "harmonic phonons by finite displacements in r²SCAN+rVV10", "program": "The DFT code for the forces and phonopy 4.13 for the interpolation, with our own scripts for the force constants and sums", "known_error": "In our tests of r²SCAN on insulators without moments, the highest optical frequency at Γ, without any longitudinal shift, was typically 1.3% from the measured one (91 crystals) and the entropy at 298 K 1.2% (62), with nine in ten within about 6 and 4%, but one soft polar mode was 30% too low."}, "notes": ["The force constants are from frozen waves at 4 distinct wavevectors, on a superlattice that is at least 11 Å across.", "The LO–TO splitting is from Born charges and ε∞ found by perturbation theory with r²SCAN.", "The optical frequencies at Γ are without the shift of the longitudinal modes.", "The sums over the modes are given whether or not the crystal survives to each temperature, and leave out anharmonicity and thermal expansion.", "An instability between the calculated wavevectors could be missed, as could a weak one to a uniform strain.", "The Debye temperature is that of a Debye spectrum with the same mean frequency, and can lie far from the usual one, which rests on the sound waves.", "The dispersion's lines are in the reciprocal axes of the conventional cell, and run from Γ up to the wave that doubles the primitive cell. A point with * is interpolated, which is least sure for the lowest branches, and can make a real mode imaginary. At ζ = 0 the longitudinal modes have their shift for that direction.", "The vibrations are calculated without spin–orbit coupling, which can shift them with such heavy atoms.", "The remaining notes are on the crystal's structure and ground state.", "Without spin–orbit coupling, the gap in r²SCAN+rVV10 of a compound of Pb, Bi or Po can be far wider than the real one, as it is in PbTe and Bi₂Te₃.", "With spin–orbit coupling a gap in r²SCAN+rVV10 is usually too narrow, so it needn't be nearer the real one than the gap without."], "values": {"has_imaginary_modes": false, "highest_frequency_cm-1": 138, "optical_frequencies_at_gamma_cm-1": [52, 52, 69, 69, 69, 77, 101, 102, 116, 116, 124, 124], "highest_longitudinal_frequency_at_gamma_cm-1": 135, "frequencies_at_zone_boundary_cm-1": {"L": [26, 39, 49, 56, 60, 62, 70, 75, 78, 86, 99, 116, 125, 126, 138], "A": [33, 33, 33, 38, 38, 53, 71, 71, 89, 107, 113, 117, 117, 123, 123], "M": [37, 49, 51, 54, 61, 63, 68, 70, 74, 95, 100, 114, 125, 127, 129]}, "dispersion_cm-1": {"(ζ, 0, 0)": {"ζ = 0": [0, 0, 0, 52, 52, 69, 69, 77, 78, 101, 102, 116, 124, 124, 135], "ζ = 1/8*": [14, 17, 26, 53, 54, 67, 68, 76, 77, 100, 101, 116, 124, 125, 134], "ζ = 1/4*": [26, 32, 48, 54, 58, 62, 65, 73, 76, 97, 101, 115, 126, 126, 132], "ζ = 3/8*": [34, 43, 55, 55, 60, 63, 64, 73, 73, 94, 100, 114, 126, 126, 129], "ζ = 1/2": [37, 49, 51, 54, 61, 63, 68, 70, 74, 95, 100, 114, 125, 127, 129]}, "(ζ, ζ, 0)": {"ζ = 0": [0, 0, 0, 52, 52, 69, 69, 77, 78, 101, 102, 116, 124, 124, 135], "ζ = 1/6*": [29, 36, 52, 56, 57, 60, 64, 73, 75, 98, 98, 116, 126, 126, 130], "ζ = 1/4*": [38, 47, 53, 57, 60, 63, 65, 71, 74, 96, 97, 118, 125, 125, 128], "ζ = 1/3*": [40, 51, 51, 58, 58, 66, 67, 72, 72, 96, 96, 121, 123, 123, 128], "ζ = 1/2": [37, 49, 51, 54, 61, 63, 68, 70, 74, 95, 100, 114, 125, 127, 129]}, "(0, 0, ζ)": {"ζ = 0": [0, 0, 0, 52, 52, 69, 69, 69, 94, 101, 115, 116, 116, 124, 124], "ζ = 1/8*": [10, 10, 10, 51, 51, 67, 70, 70, 93, 102, 115, 116, 116, 124, 124], "ζ = 1/4*": [19, 19, 20, 48, 48, 63, 70, 70, 91, 105, 114, 117, 117, 123, 123], "ζ = 3/8*": [28, 28, 29, 43, 43, 57, 71, 71, 89, 107, 114, 117, 117, 123, 123], "ζ = 1/2": [33, 33, 33, 38, 38, 53, 71, 71, 89, 107, 113, 117, 117, 123, 123]}}, "density_of_states": {"bin_width_cm-1": 10, "percent_of_modes": [0, 1, 3, 7, 9, 9, 18, 12, 2, 10, 3, 7, 15, 5]}, "mean_frequency_cm-1": 80, "mean_frequency_by_element_cm-1": {"Ba": 68, "Sr": 101, "Bi": 64}, "debye_temperature_of_the_mean_frequency_K": 153, "widest_gap_cm-1": 0, "zero_point_energy_meV_per_atom": 14.8, "vibrational_free_energy_meV_per_atom": {"50 K": 13, "100 K": 3, "200 K": -33, "298 K": -81, "600 K": -272, "1000 K": -585}, "vibrational_entropy_J_per_K_mol_atoms": {"50 K": 11.9, "100 K": 25.5, "200 K": 41.7, "298 K": 51.4, "600 K": 68.7, "1000 K": 81.4}, "isochoric_heat_capacity_J_per_K_mol_atoms": {"50 K": 16.3, "100 K": 22.1, "200 K": 24.2, "298 K": 24.6, "600 K": 24.9, "1000 K": 24.9}, "isochoric_specific_heat_at_298_K_J_per_g_K": 0.168, "mean_on_site_force_constant_N_per_m": {"Ba": 41, "Sr": 58, "Bi": 60}, "rms_displacement_along_one_axis_at_298_K_Å": {"Ba": 0.135, "Sr": 0.138, "Bi": 0.13}, "rms_displacement_along_one_axis_at_0_K_Å": {"Ba": 0.045, "Sr": 0.048, "Bi": 0.039}, "rms_displacement_by_axis_at_298_K_Å": {"Ba": {"c": 0.132, "perpendicular to c": 0.137}, "Sr": {"c": 0.162, "perpendicular to c": 0.124}, "Bi": {"c": 0.148, "perpendicular to c": 0.12}}}, "structure": {"cell": {"a": 5.523, "c": 8.289}, "sites": [["Ba", "1a", 0, 0, 0], ["Sr", "2d", "1/3", "2/3", 0.3486], ["Bi", "2d", "1/3", "2/3", 0.768]], "relaxed_in": "r²SCAN+rVV10", "starting_structure": "a calculated one from the Alexandria database"}, "ground_state": {"method": "r²SCAN+rVV10", "program": "dft", "energy_above_hull_meV_per_atom": 6, "magnetic_order": "none"}, "notes_on_the_results": {"notes": ["The zone's boundary is listed only where a wave doubles the cell. The softest mode there has 60% of its kinetic energy on Bi, 25% on Sr and 14% on Ba.", "The spectrum has no gap wider than 6 cm⁻¹."]}, "run_times": {"this_property": ["r²SCAN+rVV10 single point, 7 runs (5 atoms, 144 k-points): 10 to 22 s each on 4 vCPUs (AMD EPYC), summing to 2.3 min.", "r²SCAN+rVV10 single point, 16 runs (10 atoms, 72 k-points): 13 to 18 s each on 16 vCPUs (AMD EPYC), summing to 3.9 min.", "r²SCAN DFPT permittivity and Born charges with their ground state (5 atoms, 144 k-points, 384-point k-mesh for the density and further k-points of its own for the field's response): 26 s on 16 vCPUs (AMD EPYC).", "phonopy, phonon spectrum and thermal properties from given force constants (5 atoms): 2 s on 4 vCPUs (AMD EPYC).", "phonopy, phonon density of states from given force constants (5 atoms): 2 s on 4 vCPUs (AMD EPYC).", "phonopy, phonon dispersion from given force constants (5 atoms): 2 s on 4 vCPUs (AMD EPYC).", "Together these used 79 vCPU-minutes."]}}